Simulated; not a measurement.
{"series": "recombinative desorption, as the site changes (reaction: H* + H* → H₂(g); crystal: Si₀.₇₅Ge₀.₂₅; face: (001)-2×1; cover of the other sites: none; strain: that of growth on Si)", "what_changes": "the site", "about": "These values are gathered from the members' own records, and the series may have further members that aren't given here. A pair of members is compared in the methods that have both. The methods disagree on it if two put it in opposite orders, each by more than any stated margin, and it's otherwise too close to tell if one is within that margin. Signs are counted likewise. A percentage is null where the mean size is within the margin. Agreement between methods doesn't show that they're right.", "quantities": [{"quantity": "the barrier from the lowest earlier minimum on the surface to the saddle, in eV", "methods_and_checks": ["Plane-wave PAW DFT on slabs in the DFT code, with no zero-point terms. A learned potential proposed the structures, r²SCAN+rVV10 converged them, and any other method is a single point on those. This sort of step missed our check against measurements. Against 6 measured barriers to the desorption of H₂ from Si, Ge and diamond, and of HCl and HBr from Ge, with zero-point terms added and the lowest of our mechanisms for each, r²SCAN+rVV10 was off by 0.33 eV on average (15% of their mean size), and too high in 4. On the same structures the error was 0.34 eV (15%) in HSE06-D3(BJ), 0.43 eV (19%) in rev-vdW-DF2, 0.49 eV (21%) in RPBE. Of 8 differences over 0.3 eV between those cases, r²SCAN+rVV10 had the right sign in 8, and was off by 0.63 eV (39%) on average. Most of the references rest on desorption peaks with an assumed prefactor, and are uncertain by about 15%. The largest misses, on diamond, are each for one mechanism. RPBE has no dispersion term, so can put a state that dispersion binds, as it does a large adsorbed molecule, far too high. The methods' agreement is therefore also counted without it."], "members": [{"member": "at neighbouring atoms of two dimers in one row (Si–H and Si–H)", "r²SCAN+rVV10": 1.97, "HSE06-D3(BJ)": 1.9, "rev-vdW-DF2": 1.75, "RPBE": 1.76}, {"member": "at the two atoms of one dimer (Si–H and Si–H)", "r²SCAN+rVV10": 2.46, "HSE06-D3(BJ)": 2.41, "rev-vdW-DF2": 2.29, "RPBE": 2.29}], "agreement": {"margin": 0.03, "all methods but RPBE": {"on_each_member's_sign": {"agree": 2, "disagree": 0}, "on_each_pair's_order": {"agree": 1, "disagree": 0}}, "all methods": {"on_each_member's_sign": {"agree": 2, "disagree": 0}, "on_each_pair's_order": {"agree": 1, "disagree": 0}}, "HSE06-D3(BJ) against r²SCAN+rVV10": {"on_each_member's_sign": {"agree": 2, "disagree": 0}, "on_each_pair's_order": {"agree": 1, "disagree": 0}, "mean_difference": -0.06, "mean_absolute_difference_as_percent_of_the_mean_size": 2.7, "mean_absolute_difference_in_changes_between_members_as_percent_of_their_mean_size": 4.1}, "rev-vdW-DF2 against r²SCAN+rVV10": {"on_each_member's_sign": {"agree": 2, "disagree": 0}, "on_each_pair's_order": {"agree": 1, "disagree": 0}, "mean_difference": -0.195, "mean_absolute_difference_as_percent_of_the_mean_size": 8.8, "mean_absolute_difference_in_changes_between_members_as_percent_of_their_mean_size": 10.2}, "RPBE against r²SCAN+rVV10": {"on_each_member's_sign": {"agree": 2, "disagree": 0}, "on_each_pair's_order": {"agree": 1, "disagree": 0}, "mean_difference": -0.19, "mean_absolute_difference_as_percent_of_the_mean_size": 8.6, "mean_absolute_difference_in_changes_between_members_as_percent_of_their_mean_size": 8.2}}}, {"quantity": "the largest rise on the whole way from the reactants to the products, any desorption included, in eV", "methods_and_checks": ["Plane-wave PAW DFT on slabs in the DFT code, with no zero-point terms. A learned potential proposed the structures, r²SCAN+rVV10 converged them, and any other method is a single point on those. This sort of step missed our check against measurements. Against 6 measured barriers to the desorption of H₂ from Si, Ge and diamond, and of HCl and HBr from Ge, with zero-point terms added and the lowest of our mechanisms for each, r²SCAN+rVV10 was off by 0.33 eV on average (15% of their mean size), and too high in 4. On the same structures the error was 0.34 eV (15%) in HSE06-D3(BJ), 0.43 eV (19%) in rev-vdW-DF2, 0.49 eV (21%) in RPBE. Of 8 differences over 0.3 eV between those cases, r²SCAN+rVV10 had the right sign in 8, and was off by 0.63 eV (39%) on average. Most of the references rest on desorption peaks with an assumed prefactor, and are uncertain by about 15%. The largest misses, on diamond, are each for one mechanism. RPBE has no dispersion term, so can put a state that dispersion binds, as it does a large adsorbed molecule, far too high. The methods' agreement is therefore also counted without it."], "members": [{"member": "at neighbouring atoms of two dimers in one row (Si–H and Si–H)", "r²SCAN+rVV10": 1.97, "HSE06-D3(BJ)": 1.9, "rev-vdW-DF2": 1.75, "RPBE": 1.76}, {"member": "at the two atoms of one dimer (Si–H and Si–H)", "r²SCAN+rVV10": 2.46, "HSE06-D3(BJ)": 2.41, "rev-vdW-DF2": 2.29, "RPBE": 2.29}], "agreement": {"margin": 0.03, "all methods but RPBE": {"on_each_member's_sign": {"agree": 2, "disagree": 0}, "on_each_pair's_order": {"agree": 1, "disagree": 0}}, "all methods": {"on_each_member's_sign": {"agree": 2, "disagree": 0}, "on_each_pair's_order": {"agree": 1, "disagree": 0}}, "HSE06-D3(BJ) against r²SCAN+rVV10": {"on_each_member's_sign": {"agree": 2, "disagree": 0}, "on_each_pair's_order": {"agree": 1, "disagree": 0}, "mean_difference": -0.06, "mean_absolute_difference_as_percent_of_the_mean_size": 2.7, "mean_absolute_difference_in_changes_between_members_as_percent_of_their_mean_size": 4.1}, "rev-vdW-DF2 against r²SCAN+rVV10": {"on_each_member's_sign": {"agree": 2, "disagree": 0}, "on_each_pair's_order": {"agree": 1, "disagree": 0}, "mean_difference": -0.195, "mean_absolute_difference_as_percent_of_the_mean_size": 8.8, "mean_absolute_difference_in_changes_between_members_as_percent_of_their_mean_size": 10.2}, "RPBE against r²SCAN+rVV10": {"on_each_member's_sign": {"agree": 2, "disagree": 0}, "on_each_pair's_order": {"agree": 1, "disagree": 0}, "mean_difference": -0.19, "mean_absolute_difference_as_percent_of_the_mean_size": 8.6, "mean_absolute_difference_in_changes_between_members_as_percent_of_their_mean_size": 8.2}}}, {"quantity": "the reaction energy, in eV", "methods_and_checks": ["Plane-wave PAW DFT on slabs in the DFT code, with no zero-point terms. A learned potential proposed the structures, r²SCAN+rVV10 converged them, and any other method is a single point on those. This sort of step missed our check against measurements. Against 6 measured barriers to the desorption of H₂ from Si, Ge and diamond, and of HCl and HBr from Ge, with zero-point terms added and the lowest of our mechanisms for each, r²SCAN+rVV10 was off by 0.33 eV on average (15% of their mean size), and too high in 4. On the same structures the error was 0.34 eV (15%) in HSE06-D3(BJ), 0.43 eV (19%) in rev-vdW-DF2, 0.49 eV (21%) in RPBE. Of 8 differences over 0.3 eV between those cases, r²SCAN+rVV10 had the right sign in 8, and was off by 0.63 eV (39%) on average. Most of the references rest on desorption peaks with an assumed prefactor, and are uncertain by about 15%. The largest misses, on diamond, are each for one mechanism. RPBE has no dispersion term, so can put a state that dispersion binds, as it does a large adsorbed molecule, far too high. The methods' agreement is therefore also counted without it."], "members": [{"member": "at neighbouring atoms of two dimers in one row (Si–H and Si–H)", "r²SCAN+rVV10": 1.78, "HSE06-D3(BJ)": 1.69, "rev-vdW-DF2": 1.51, "RPBE": 1.35}, {"member": "at the two atoms of one dimer (Si–H and Si–H)", "r²SCAN+rVV10": 2.02, "HSE06-D3(BJ)": 1.97, "rev-vdW-DF2": 1.74, "RPBE": 1.59}], "agreement": {"margin": 0.03, "all methods but RPBE": {"on_each_member's_sign": {"agree": 2, "disagree": 0}, "on_each_pair's_order": {"agree": 1, "disagree": 0}}, "all methods": {"on_each_member's_sign": {"agree": 2, "disagree": 0}, "on_each_pair's_order": {"agree": 1, "disagree": 0}}, "HSE06-D3(BJ) against r²SCAN+rVV10": {"on_each_member's_sign": {"agree": 2, "disagree": 0}, "on_each_pair's_order": {"agree": 1, "disagree": 0}, "mean_difference": -0.07, "mean_absolute_difference_as_percent_of_the_mean_size": 3.7, "mean_absolute_difference_in_changes_between_members_as_percent_of_their_mean_size": 16.7}, "rev-vdW-DF2 against r²SCAN+rVV10": {"on_each_member's_sign": {"agree": 2, "disagree": 0}, "on_each_pair's_order": {"agree": 1, "disagree": 0}, "mean_difference": -0.275, "mean_absolute_difference_as_percent_of_the_mean_size": 14.5, "mean_absolute_difference_in_changes_between_members_as_percent_of_their_mean_size": 4.2}, "RPBE against r²SCAN+rVV10": {"on_each_member's_sign": {"agree": 2, "disagree": 0}, "on_each_pair's_order": {"agree": 1, "disagree": 0}, "mean_difference": -0.43, "mean_absolute_difference_as_percent_of_the_mean_size": 22.6, "mean_absolute_difference_in_changes_between_members_as_percent_of_their_mean_size": 0.0}}}]}